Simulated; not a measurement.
{"formula": "Mg2SeS", "space_group": "I-42d", "property": "lattice thermal conductivity", "of": {"temperature_K": 600}, "method": {"name": "the phonons' Boltzmann equation with three-phonon, four-phonon and isotope scattering, and wave-like tunnelling between branches, on forces from r²SCAN", "program": "The DFT code, phono3py 4.13 and FourPhonon 1.3, with our own scripts for the force constants", "known_error": "In our test of r²SCAN near 300 K on 44 crystals that are bonded in three dimensions, it lay typically 13% above single crystals' measured values and 50% above polycrystals', and one in ten was off by a factor of 2."}, "notes": ["Se and S are ordered here on sites with like surroundings, over which a real sample may mix them at random. The conductivity is the ordered model's. Scattering by disorder is left out, so the disordered alloy's may be several times lower, above all where it mixes unlike masses.", "The conductivity is a mean over directions, for the perfect lattice as it is at 0 K, whether or not that survives to this temperature.", "The force constants were fitted to the forces in 140 randomly displaced supercells, with Born charges found by perturbation theory with r²SCAN.", "The strongest bonds set the cubic forces' share, which says little of a loosely held atom.", "The carriers' medians are weighted by the heat that each mode carries, and that of the free path needn't be the product of the other two. These medians follow whichever modes still carry the heat, so more scattering can raise them.", "Branches are counted from the lowest at each wavevector.", "The phonons' mesh has 1,210 wavevectors, and a listed mode's share of the heat is that of all its equivalent wavevectors together. The modes nearest Γ also stand for the longer waves that the mesh misses, so their shares, and those of the lowest frequencies, depend on the mesh. The four-phonon rates are sampled at random, so the lifetime and share of a mode that is scattered mostly that way can be far off.", "Tunnelling between branches is in the conductivity, and is left out of the shares of the heat and of the medians.", "Wavevectors q are in the reciprocal axes of the conventional cell.", "The remaining notes are on the crystal's structure and ground state.", "The gap in r²SCAN is typically 20 to 30% too narrow, by our tests."], "values": {"conductivity_W_per_m_K": 6.4, "conductivity_by_axis_W_per_m_K": {"a": 6.4, "b": 6.4, "c": 6.4}, "isotopically_pure_conductivity_W_per_m_K": 6.5, "conductivity_in_100_nm_grains_W_per_m_K": 4.1, "frequency_below_which_heat_is_carried_in_100_nm_grains_cm-1": {"50%": 65, "90%": 153}, "percent_of_heat_by_the_lowest_three_branches_in_100_nm_grains": 65, "lattice_thermal_diffusivity_mm2_per_s": 3.9, "isochoric_heat_capacity_MJ_per_m3_K": 1.65, "heat_carriers": {"median_free_path_nm": 47, "median_speed_km_per_s": 2.8, "median_lifetime_ps": 15, "percent_of_heat_capacity_that_carries_half_the_heat": 1.4}, "frequency_below_which_heat_is_carried_cm-1": {"50%": 52, "90%": 132}, "percent_of_heat_by_frequency_cm-1": {"0 to 20": 10, "20 to 40": 23, "40 to 60": 26, "60 to 80": 17, "80 to 100": 7, "100 to 120": 5, "120 to 140": 4, "140 to 160": 3, "160 to 180": 2, "over 180": 4}, "percent_of_heat_by_branch": {"1": 26, "2": 30, "3": 20, "4": 3, "5": 4, "6": 4, "7 to 24": 14}, "modes_that_carry_the_most_heat": [{"branch": 3, "at": "q = (1/11, 0, 1/5)", "equivalent_wavevectors": 8, "frequency_cm-1": 43, "speed_km_per_s": 5.3, "lifetime_ps": 36, "percent_of_heat": 3.7}, {"branch": 3, "at": "q = (1/11, 0, 0)", "equivalent_wavevectors": 4, "frequency_cm-1": 26, "speed_km_per_s": 5.0, "lifetime_ps": 68, "percent_of_heat": 3.4}, {"branch": 1, "at": "q = (1/11, 0, 0)", "equivalent_wavevectors": 4, "frequency_cm-1": 15, "speed_km_per_s": 2.9, "lifetime_ps": 180, "percent_of_heat": 3.1}, {"branch": 2, "at": "q = (1/11, 0, 0)", "equivalent_wavevectors": 4, "frequency_cm-1": 17, "speed_km_per_s": 3.2, "lifetime_ps": 140, "percent_of_heat": 2.9}, {"branch": 3, "at": "q = (1/11, 1/11, 0)", "equivalent_wavevectors": 4, "frequency_cm-1": 40, "speed_km_per_s": 5.3, "lifetime_ps": 38, "percent_of_heat": 1.9}, {"branch": 2, "at": "q = (1/11, 0, 1/5)", "equivalent_wavevectors": 8, "frequency_cm-1": 27, "speed_km_per_s": 3.4, "lifetime_ps": 37, "percent_of_heat": 1.6}, {"branch": 2, "at": "q = (2/11, 1/11, 1/5)", "equivalent_wavevectors": 16, "frequency_cm-1": 34, "speed_km_per_s": 2.8, "lifetime_ps": 38, "percent_of_heat": 1.6}, {"branch": 3, "at": "q = (1/11, 1/11, 1/5)", "equivalent_wavevectors": 8, "frequency_cm-1": 56, "speed_km_per_s": 5.5, "lifetime_ps": 16, "percent_of_heat": 1.6}], "heat_capacity_weighted_anharmonic_linewidth_percent_of_frequency": 1.9, "cubic_forces_at_classical_thermal_displacements_percent_of_harmonic": 30, "four_phonon_percent_of_heat_carrying_phonons_scattering": 17, "tunnelling_percent_of_conductivity": 4}, "structure": {"cell": {"a": 5.806, "c": 11.587}, "sites": [["Mg", "8d", 0.266, 0.25, 0.125], ["Se", "4a", 0, 0, 0], ["S", "4b", 0, 0, 0.5]], "relaxed_in": "r²SCAN", "starting_structure": "a calculated one from the Alexandria database"}, "ground_state": {"method": "r²SCAN", "program": "dft", "energy_above_hull_meV_per_atom": 22, "magnetic_order": "none"}, "notes_on_the_results": {"notes": ["The conductivity would be 22% higher without four-phonon scattering, and 1% lower in the relaxation-time approximation.", "Our own correction for the longest sound waves, which phono3py's mesh samples poorly, gives 10% of the conductivity.", "The grains' walls are taken to scatter every phonon. The conductivity in grains includes 0.24 W/(m K) of tunnelling, which was calculated again with the walls' scattering added to the modes' widths.", "Tunnelling isn't calculated again for the mean values without four-phonon scattering and with one isotope of each element, but is held at 0.23 W/(m K).", "By the fitted force constants, the lowest optical mode at Γ is 97 cm⁻¹, moving the atoms mostly perpendicular to c, with 66% of its kinetic energy on Se and 28% on Mg; and the lowest mode of the waves that double the cell, at q = (1/2, 1/2, 0), is 64 cm⁻¹, with 69% of its kinetic energy on Se and 25% on Mg. A mode can be low because its atoms are heavy, so these shares needn't show which atom is held most loosely.", "A separate calculation of its harmonic spectrum, by frozen waves, found no imaginary mode at its own wavevectors."]}, "run_times": {"this_property": ["Drawing of randomly displaced supercells: 1 s on 4 vCPUs (AMD EPYC).", "r²SCAN single point, 80 runs: from 8 s (32 atoms, 12 k-points) to 22 s (40 atoms, 9 k-points) on 16 vCPUs (AMD EPYC), summing to 18 min.", "r²SCAN single point, 64 runs: from 12 s (24 atoms, 9 k-points) to 29 s (40 atoms, 6 k-points) on 4 vCPUs (AMD EPYC), summing to 22 min.", "r²SCAN DFPT permittivity and Born charges with their ground state (8 atoms, 75 k-points, further k-points of its own for the field's response): 45 s on 4 vCPUs (AMD EPYC).", "phono3py and FourPhonon, phonon Boltzmann transport with three-phonon scattering and randomly sampled four-phonon processes, after a fit of force constants to given forces (8 atoms, 1,210 three-phonon q-points): 3.3 min on 16 vCPUs (AMD EPYC).", "Together these used 7.1 vCPU-hours."]}}